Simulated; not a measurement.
{"formula": "SrSnS3", "space_group": "Pnma", "property": "point defect", "of": {"defect": "Sn on Sr's site"}, "method": {"name": "HSE06 supercell at one k-point, with the atoms held where r²SCAN left them after a search in PBEsol, and corrected for its size", "program": "VASP 6.6.1, with our DFT code for the band gap and the permittivities, and pydefect 0.10.1 for the correction"}, "notes": ["Charges from +2 to 0 were calculated, in a supercell of 80 atoms whose images lie 11.4 Å apart. There, at one mean-value k-point, away from Γ, VASP relaxed ten defect structures with PBEsol, and then, with r²SCAN, the best at each charge that the defect held. A relaxation stops, often at its first step in the second functional, once it is predicted to gain under 4 meV more in the first or 8 meV in the second, and that gain is counted. One that runs out of steps may have up to 50 meV left. The size correction (after Kumagai and Oba) uses a static permittivity of 14 to 20 by axis.", "VASP then ran HSE06 on three of the defect's structures and on the perfect cell, with the atoms held. Those are the states that were stable in r²SCAN or might become so, and the hybrid hasn't tested any other charge. The valence-band top is the perfect cell's highest level, moved by r²SCAN's step from its k-point to the true top, and the gap of 1.6 eV is HSE06's by our DFT code. These values leave out spin–orbit coupling, which hardly changes the ground state's gap.", "The remaining notes are on the crystal's structure and ground state.", "The gap in r²SCAN is typically 20 to 30% too narrow, by our tests."], "caution": "Some of these results are doubtful; see the notes after them.", "values": {"stable_charges": null, "transition_levels": null}, "structure": {"cell": {"a": 8.336, "b": 3.888, "c": 14.179}, "sites": [["Sr", "4c", 0.0754, 0.25, 0.1769], ["Sn", "4c", 0.3278, 0.25, 0.9422], ["S", "4c", 0.2039, 0.25, 0.785], ["S", "4c", 0.3472, 0.25, 0.5047], ["S", "4c", 0.4737, 0.25, 0.1043]], "relaxed_in": "r²SCAN", "starting_structure": "a calculated one from the Materials Project"}, "ground_state": {"method": "r²SCAN", "program": "our DFT code", "energy_above_hull_meV_per_atom": 4, "magnetic_order": "none"}, "notes_on_the_results": {"notes": ["Its levels in HSE06 aren't settled, since not every run finished soundly.", "Counting from the valence-band top, the study from r²SCAN's energies, in the same gap, has no level in the gap.", "These further numbers aren't settled. By HSE06's own states, at +1 and 0, (+1/0) lies 0.05 eV above the valence-band top. The energy of so spread a hole depends on the cell. At its one k-point, the perfect crystal's highest filled level lies 0.08 eV below the valence-band top, and the hole gains up to 0.07 eV by exchange with itself."], "on_the_method": {"known_error": "This sort of defect wasn't checked systematically, but donors' levels deeper than 0.1 eV were 0.3 eV from measured ones on average, and anion vacancies' 0.5 eV."}}, "run_times": {"this_property": ["Our DFT code, r²SCAN single point (20 atoms, 24 k-points): 17 s on 4 vCPUs (AMD EPYC).", "Our DFT code, HSE06 single point with band energies (20 atoms, 32 k-points, bands at 4 k-points): 2.6 min on 32 vCPUs (AMD EPYC).", "Our DFT code, r²SCAN single point with band energies (20 atoms, 42 k-points, bands at 4 k-points): 23 s on 4 vCPUs (AMD EPYC).", "Our DFT code, r²SCAN DFPT Γ-point phonons, permittivity and Born charges with their ground state (20 atoms, 60 k-points, further k-points of its own for the field's response): 1.7 min on 16 vCPUs (AMD EPYC).", "pydefect, finite-size charge corrections, 8 runs: 2 to 4 s each on 4 vCPUs (AMD EPYC), summing to 20 s.", "Its runs, timed or not, include those on the perfect crystal, and the semilocal search for the defect's structures."]}}